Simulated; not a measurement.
{"formula": "La5Si2Bi2", "space_group": "Cmce", "property": "plasma frequency and Fermi velocity", "method": {"name": "r²SCAN+rVV10", "program": "The DFT code and BoltzTraP2 26.3.1", "known_error": "In our tests on 28 metals, its plasma frequencies missed the measured ones by 13% in the median and were mostly too high, most of all in the magnets Fe and FeSn, at 1.7 and 2.6 times the measured."}, "notes": ["BoltzTraP2 interpolated the bands from 475 irreducible k-points. The sums over the Fermi surface are at 300 K, without spin–orbit coupling. The plasma frequency is Drude's, unscreened. All electrons are taken to have one mean free path λ, which isn't calculated. Correlations that make electrons heavier are left out.", "These are the figures of the magnetic order that is given, and can change much with that order.", "The remaining notes are on the crystal's structure and ground state.", "r²SCAN+rVV10 can give a metal moments that are too large, or that the real one lacks, and can choose the wrong order."], "structure": {"cell": {"a": 16.149, "b": 8.296, "c": 8.312}, "sites": [["La", "4a", 0, 0, 0], ["La", "16g", 0.1284, 0.177, 0.3236], ["Si", "8f", 0, 0.1084, 0.608], ["Bi", "8d", 0.2098, 0, 0]], "relaxed_in": "r²SCAN+rVV10", "starting_structure": "a calculated one from the Alexandria database"}, "values": {"plasma_frequency_eV": 1.57, "rms_fermi_velocity_1e5_m_per_s": 2.05, "resistivity_times_mean_free_path_1e-16_ohm_m2": 44.9, "lowest_plasma_frequency_eV": 1.4, "highest_plasma_frequency_eV": 1.78, "resistivity_times_mean_free_path_along_best_axis_1e-16_ohm_m2": 34.9, "resistivity_times_mean_free_path_along_worst_axis_1e-16_ohm_m2": 58.3, "spin_polarisation_of_current_percent": 44}, "ground_state": {"method": "r²SCAN+rVV10", "program": "dft", "energy_above_hull_meV_per_atom": 16, "magnetic_order": "ferromagnetic"}, "notes_on_the_results": {"notes": ["The plasma frequency is 1.78 eV along c, 1.51 along b and 1.40 along a, with a root mean square of 1.57.", "The resistivity times λ is 34.9 × 10⁻¹⁶ Ω m² along c, 47.7 along b and 58.3 along a, with a harmonic mean of 44.9.", "The mean plasma frequency is 1.33 eV for the majority spin and 0.83 eV for the minority spin, which add in squares. In these sums the two spins have 0.37 and 0.33 states per eV and atom, with root-mean-square velocities of 2.40 and 1.58 × 10⁵ m/s. With one relaxation time, the current's spin polarisation is 44%, in favour of the majority spin."]}, "run_times": {"this_property": ["r²SCAN+rVV10 single point with band energies, 7 runs (18 atoms, 200 k-points, spin-polarised): from 82 s (bands at 36 k-points) to 3.7 min (bands at 320 k-points) on 16 vCPUs (AMD EPYC), summing to 19 min.", "BoltzTraP2, band interpolation and Boltzmann transport, 4 runs (18 atoms): from 4 s (15 bands, 36 irreducible k-points) to 6 s (16 bands, 207 irreducible k-points) on 4 vCPUs (AMD EPYC), summing to 20 s.", "Together these used 5.1 vCPU-hours."]}}